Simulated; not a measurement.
{"formula": "TiO2", "space_group": "Pbcn", "property": "point defect", "of": {"defect": "Si on Ti's site"}, "method": {"name": "HSE06 supercell at one k-point, with the atoms held where r²SCAN left them after a search in PBEsol, and corrected for its size", "program": "VASP 6.6.1, with our DFT code for the band gap and the permittivities, and pydefect 0.10.1 for the correction", "known_error": "This sort of defect wasn't checked systematically, but donors' levels deeper than 0.1 eV were 0.3 eV from measured ones on average, and anion vacancies' 0.5 eV; it binds localised holes less deeply than our study in r²SCAN, by up to 2 eV in the widest gaps."}, "notes": ["Charges from +2 to −2 were calculated, in a supercell of 96 atoms whose images lie 10.6 Å apart. There, at one mean-value k-point, away from Γ, VASP relaxed 16 defect structures with PBEsol, and then, with r²SCAN, the best at each charge that the defect held. A relaxation stops, often at its first step in the second functional, once it is predicted to gain under 4 meV more in the first or 8 meV in the second, and that gain is counted. One that runs out of steps may have up to 50 meV left. The size correction (after Kumagai and Oba) uses a static permittivity of 31 to 88 by axis.", "An electron that might trap itself beside it wasn't sought. This Si has no valence electron left to give once the defect's charge is 0, so at +2 the further holes are on the host's atoms. Only the nearest neighbours are listed, so longer bonds may be left out.", "The remaining notes are on the crystal's structure and ground state.", "A real form can lie above another if it is made at high pressure or temperature. DFT can also misrank two forms, as r²SCAN puts rutile above anatase, and hcp Co above bcc.", "In a wide-gap oxide of Ti, V, Nb, Ta, Mo or W, the gap in r²SCAN is typically 0 to 15% below the measured edge of absorption, by our tests."], "caution": "Some of these results are doubtful; see the notes after them.", "values": {"host_band_gap_eV": 4.19, "stable_charges": [2, 1, 0], "transition_levels": [{"charges": "+2/+1", "above_valence_band_eV": 0.8, "below_conduction_band_eV": 3.39}, {"charges": "+1/0", "above_valence_band_eV": 0.85, "below_conduction_band_eV": 3.35}]}, "structure": {"cell": {"a": 4.545, "b": 5.513, "c": 4.894}, "sites": [["Ti", "4c", 0, 0.1757, 0.25], ["O", "8d", 0.2289, 0.1182, 0.5808]], "relaxed_in": "r²SCAN", "starting_structure": "a measured one from the Crystallography Open Database"}, "ground_state": {"method": "r²SCAN", "program": "our DFT code", "energy_above_hull_meV_per_atom": 8, "magnetic_order": "none"}, "notes_on_the_results": {"notes": ["VASP then ran HSE06 on three of the defect's structures and on the perfect cell, with the atoms held. Those are the states that were stable in r²SCAN or might become so, and the hybrid hasn't tested any other charge. The valence-band top is the perfect cell's highest level, moved by r²SCAN's step from its k-point to the true top, and the gap of 4.2 eV is HSE06's by our DFT code.", "As the Fermi level rises through the gap, the defect's charge goes from +2 to +1, then 0. (+2/+1) lies 0.80 eV above the valence-band top and 3.39 eV below the conduction-band bottom. (+1/0) lies 0.85 eV above the valence-band top and 3.35 eV below the conduction-band bottom. No negative state was found to be stable in the gap.", "Counting from the valence-band top, the study from r²SCAN's energies, in the same gap, has (+2/+1) unsettled at 0.41 eV; (+1/0) at 0.76 eV. That study's energy at a charge of +1 isn't plain r²SCAN's, whose self-interaction tends to spread a carrier. The trapped hole's energy is taken from its orbital, as calculated in the same structure without that carrier.", "At a charge of 0, it has 6 O at 1.79 to 1.88 Å, where Ti had 6 O at 1.87 to 2.10 Å. At a charge of +1, with one unpaired electron and 74% of the atoms' spin on one O, it has 6 O at 1.78 to 1.87 Å, where Ti had 6 O at 1.87 to 2.10 Å. At a charge of +2, it has 6 O at 1.69 to 2.07 Å, where Ti had 6 O at 1.87 to 2.10 Å, and lies 0.3 Å off the site, and one O atom has moved 0.8 Å off its site, and two O have formed a bond of 1.55 Å.", "At a charge of +1, HSE06 leaves a force of 1.0 eV/Å, net of any in the perfect cell, on an atom, so that state might gain up to some tenths of an eV by relaxing. With self-interaction taken out, the study in r²SCAN traps a hole 0.76 eV from the valence-band top, at a charge of +1. Methods can differ by half an eV or more on such a carrier, even on one structure.", "The charge +1 is stable by only 0.02 eV, which is within this method's error, so it may not be stable at all. In the study in r²SCAN, the last hole at a charge of +2 is bound hardly more deeply, if at all, than one that traps itself in the perfect crystal, which gains 0.31 eV with its self-interaction avoided. So it may belong or pass to the host, and that charge may not be stable. In such a compound of Ti, HSE06's gap may be too wide as well as too narrow, and the levels' depths err with it.", "The remaining notes are on the crystal's structure and ground state.", "The crystal lies 8 meV per atom above another structure of this formula, a measured one (COD 7206075) in space group I4_1/amd."]}, "run_times": {"this_property": ["Our DFT code, r²SCAN single point (12 atoms, 72 k-points): 7 s on 4 vCPUs (AMD EPYC).", "Our DFT code, HSE06 single point with band energies (12 atoms, 54 k-points, bands at 4 k-points): 35 s on 16 vCPUs (AMD EPYC).", "Our DFT code, r²SCAN single point with band energies (12 atoms, 192 k-points, bands at 4 k-points): 8 s on 4 vCPUs (AMD EPYC).", "Our DFT code, r²SCAN DFPT Γ-point phonons, permittivity and Born charges with their ground state (12 atoms, 72 k-points, further k-points of its own for the field's response): 19 s on 16 vCPUs (AMD EPYC).", "pydefect, finite-size charge corrections, 23 runs: 2 to 6 s each on 4 vCPUs (AMD EPYC), summing to 62 s.", "Its runs, timed or not, include those on the perfect crystal, and the semilocal search for the defect's structures."]}}